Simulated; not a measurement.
{"material": "amorphous SiO₂/largely crystalline HfO₂ with an oxide layer of 75% Ti and 25% Tc", "family": "dipole layers between amorphous silica and largely crystalline hafnia", "design": {"dopant": "Tc", "codopant": "Ti", "share": 75}, "added_cations_1e14_per_cm2": {"Tc": 1.81, "Ti": 5.44}, "method": "Learned potentials made this structure. NEP89 quenched the two films, and PET-MAD relaxed them, and then, with every mass set to 25 u, melted the middle of the stack at 5000 K, held it at 3200 K for 4.5 ps, cooled it to 1400 K in 9 ps and then to 100 K, and relaxed it. r²SCAN at 500 eV (PAW, Γ point, dipole correction) then relaxed it for up to 12 steps, towards 0.12 eV/Å. Atoms tagged 0 stayed where the potentials put them, and those tagged 2 moved as one body. The undoped stacks' and crystalline oxides' values were calculated beforehand in the DFT code, with the same PAW files. A threshold shift is the vacuum step of a blank, which is the same stack with a layer of HfO₂, less this stack's. In trials with Tc alone, no chain of bonds joined the silica to the hafnia in 8 of 11 cells. The shift of such a cell is that of two separate faces with the oxide between them, and not of a bonded gate stack.", "check_against_measurements": "This method missed its check: for six elements, differences between mean shifts were 0.32 V off, where 0.25 was allowed and predicting no change gives 0.44. That supports a large change's direction, and not its size. The other quantities are unchecked. No measured shift was compared for Tc. Measured with Ti alone, in other stacks: about +0.25 V for 1 nm of its oxide (Maeng et al., Applied Physics Letters 96, 082905, 2010).", "limits": "There is no silicon channel, gate metal or fixed charge, and the layer was put at the interface by hand. The potentials have no explicit long-range electrostatics. PET-MAD's energies favour large dipoles more than r²SCAN's do, so it probably exaggerates differences between layers. The slab's free faces can set its gap. The melt's height is fixed by an assumed volume for each oxide, which the added thickness mostly repeats.", "note": "This is one small glass. Its step scatters from glass to glass by 0.6 to 1.2 V, depending on the layer, so only the mean of many is a prediction. A state's shares are as the DFT code divides it among the atoms, and another division would give other shares.", "zero_of_the_shifts": "The blank only adds HfO₂ to HfO₂, which should shift nothing, yet its vacuum step lies 0.26 ± 0.05 V from that of the stack with no layer, for an unknown cause. So the zero of these shifts is unsure by about that much, and those from the blank were mostly more negative than the measured ones.", "threshold_shift_of_all_cells_V": {"mean": -0.349, "standard_error": 0.079, "cells": 114, "mean_from_the_stack_with_no_layer": -0.101}, "r2SCAN": {"vacuum_step_hafnia_less_silica_eV": -1.295, "slab_gap_eV": 1.49, "highest_filled_state_shares": {"O": 0.95, "Si": 0.0, "Hf": 0.04, "Tc": 0.0, "Ti": 0.0}, "lowest_empty_state_shares": {"O": 0.48, "Si": 0.0, "Hf": 0.0, "Tc": 0.48, "Ti": 0.04}, "threshold_shift_V": -0.071, "largest_force_left_eV_per_angstrom": 0.116, "dopants": {"Tc": {"effective_coordination_number": 3.86, "oxygen_bond_angstrom": 1.719, "share_of_its_oxygens_on_Si": 0.12, "share_of_its_oxygens_on_Hf": 0.0}, "Ti": {"effective_coordination_number": 4.13, "oxygen_bond_angstrom": 1.855, "share_of_its_oxygens_on_Si": 0.12, "share_of_its_oxygens_on_Hf": 0.77}}, "Si_O_Si_bridges": 45, "oxygens_on_one_Si": 6, "O_O_bonds": 0}, "structure_from_the_learned_potentials": {"cell_angstrom": [10.5, 10.5, 30.0], "elements": "O O O O O Si Si O Si Si Si Si O O O O O O Si O O O Si O Si Si O Si Si O O O O O O Si O O O O Si O O O O Si Si Si O O O Si Si Si O O O O O O O Si O O O Si O O Si Si O O Hf O O O Hf Hf O O O O Hf O O Hf O O Hf O Hf O O O Hf O O O O O Hf Hf O O O O O O O Hf O O O O O O O Hf Hf Hf Hf O O O O O Hf O O Hf Hf O O Hf Hf O O Hf Hf O Hf Hf O O Tc O O O O Ti O O O O Ti Tc Ti O O Ti O O O O O O Ti O Ti O O", "tags": "000111011101001011000011101100111010001100010100101011000010011110001111122112112121112111222211122221122222211211121122211122222212112112111221111111111111111111111111111", "positions_angstrom": [[0.65, 7.372, 8.738], [7.923, 1.244, 8.967], [8.606, 9.774, 5.954], [0.135, 3.556, 12.465], [4.906, 9.806, 12.243], [7.442, 7.239, 10.074], [7.054, 9.508, 6.397], [6.644, 8.507, 10.773], [8.138, 2.888, 9.371], [5.43, 6.007, 11.828], [3.577, 5.791, 7.329], [6.087, 8.702, 12.317], [9.646, 9.429, 8.262], [1.666, 3.479, 5.402], [8.988, 7.651, 10.224], [0.365, 2.667, 7.5], [8.574, 10.195, 15.394], [0.548, 8.997, 10.82], [6.63, 6.561, 7.132], [2.725, 1.775, 7.024], [2.504, 6.864, 6.73], [7.392, 6.573, 8.577], [0.448, 3.777, 10.895], [1.548, 2.792, 10.235], [5.444, 3.342, 11.212], [6.426, 0.661, 8.705], [5.435, 0.428, 9.925], [8.588, 9.169, 14.149], [10.016, 9.482, 6.694], [9.395, 3.806, 5.63], [9.493, 3.454, 10.154], [6.794, 6.027, 10.929], [7.149, 9.187, 13.407], [0.58, 0.2, 6.511], [5.182, 1.942, 11.974], [1.262, 1.297, 7.514], [8.175, 3.65, 7.942], [7.003, 2.709, 5.703], [6.789, 3.221, 10.275], [4.082, 3.74, 10.381], [0.353, 3.848, 6.354], [1.536, 0.612, 8.942], [5.041, 6.431, 7.421], [3.047, 0.716, 11.049], [3.737, 4.37, 6.583], [0.41, 9.983, 12.143], [5.783, 1.675, 6.012], [3.136, 2.977, 6.018], [5.176, 3.643, 19.082], [4.432, 2.27, 5.285], [8.947, 0.836, 18.917], [7.929, 3.869, 6.356], [3.065, 5.059, 10.303], [1.663, 1.216, 10.413], [6.676, 9.743, 7.97], [6.801, 7.912, 6.227], [5.627, 1.62, 7.647], [6.175, 0.134, 5.571], [4.0, 6.178, 11.054], [0.434, 5.36, 6.97], [0.163, 8.031, 6.277], [10.213, 8.439, 9.51], [0.384, 0.908, 11.357], [5.55, 4.48, 12.391], [9.088, 2.726, 14.418], [0.928, 6.899, 7.183], [2.892, 5.455, 8.761], [7.207, 5.324, 6.245], [4.629, 0.578, 11.301], [10.47, 3.588, 14.056], [1.489, 5.073, 10.849], [1.031, 4.126, 18.688], [10.198, 2.471, 19.447], [1.51, 0.108, 22.702], [10.254, 8.213, 24.712], [4.975, 8.772, 19.23], [6.755, 7.698, 19.325], [3.257, 1.524, 23.185], [1.579, 6.892, 19.212], [10.315, 2.278, 17.272], [6.758, 0.154, 24.656], [3.276, 6.482, 21.048], [10.255, 6.773, 23.188], [4.716, 6.264, 18.951], [2.332, 9.421, 18.765], [8.471, 5.005, 20.637], [5.006, 7.887, 22.898], [5.161, 1.193, 19.158], [1.586, 10.373, 20.552], [2.085, 4.9, 16.094], [5.006, 9.361, 24.287], [8.517, 5.359, 22.702], [3.256, 0.155, 24.658], [8.503, 7.885, 22.9], [3.466, 2.36, 19.281], [3.362, 1.19, 21.031], [10.219, 1.189, 21.092], [6.752, 8.213, 24.715], [5.006, 2.639, 22.895], [6.758, 5.404, 24.657], [5.007, 4.11, 24.285], [1.434, 5.302, 20.511], [3.646, 2.614, 14.649], [10.259, 5.404, 24.662], [3.257, 5.406, 24.66], [3.257, 8.215, 24.713], [8.518, 0.107, 22.702], [1.509, 5.358, 22.703], [10.259, 0.153, 24.66], [10.039, 7.563, 18.964], [6.644, 3.916, 21.035], [8.507, 2.636, 22.9], [6.833, 9.21, 20.85], [3.238, 9.114, 20.985], [7.636, 1.751, 16.814], [1.506, 7.886, 22.901], [7.44, 4.392, 16.086], [1.986, 9.11, 16.702], [3.255, 6.775, 23.187], [6.754, 6.774, 23.188], [1.507, 9.36, 24.287], [3.488, 7.72, 17.128], [6.6, 6.458, 20.997], [0.812, 0.284, 15.848], [5.011, 0.112, 22.702], [10.258, 2.963, 24.709], [8.507, 9.359, 24.287], [6.755, 2.965, 24.711], [1.509, 2.636, 22.898], [1.509, 4.109, 24.287], [8.646, 10.196, 20.557], [3.259, 2.964, 24.712], [8.37, 8.82, 18.954], [4.9, 5.074, 20.606], [6.756, 1.526, 23.186], [2.855, 2.602, 17.311], [4.694, 5.103, 15.673], [8.51, 4.11, 24.286], [5.075, 10.271, 20.623], [6.877, 1.261, 21.007], [9.573, 0.304, 16.983], [10.258, 1.523, 23.185], [5.008, 5.36, 22.701], [3.099, 3.967, 20.511], [7.608, 2.839, 15.479], [10.436, 9.167, 20.458], [6.278, 2.486, 14.54], [0.056, 9.168, 17.595], [3.214, 10.318, 15.554], [10.342, 6.741, 15.477], [1.297, 7.788, 15.389], [2.934, 4.978, 13.493], [9.585, 9.661, 12.958], [9.008, 7.701, 14.658], [6.639, 2.608, 19.703], [3.305, 4.27, 14.959], [2.082, 0.814, 14.678], [6.344, 7.362, 17.258], [8.28, 3.373, 19.251], [3.276, 7.919, 19.513], [10.095, 6.548, 17.201], [5.515, 7.258, 12.844], [1.53, 1.475, 19.297], [10.266, 3.969, 20.84], [10.183, 6.476, 20.956], [1.176, 2.791, 14.834], [1.302, 3.381, 17.051], [10.299, 5.052, 14.644], [4.836, 6.557, 17.108], [8.355, 6.29, 19.14], [1.612, 10.257, 13.235]]}, "structure_after_r2SCAN": {"cell_angstrom": [10.5, 10.5, 30.0], "elements": "O O O O O Si Si O Si Si Si Si O O O O O O Si O O O Si O Si Si O Si Si O O O O O O Si O O O O Si O O O O Si Si Si O O O Si Si Si O O O O O O O Si O O O Si O O Si Si O O Hf O O O Hf Hf O O O O Hf O O Hf O O Hf O Hf O O O Hf O O O O O Hf Hf O O O O O O O Hf O O O O O O O Hf Hf Hf Hf O O O O O Hf O O Hf Hf O O Hf Hf O O Hf Hf O Hf Hf O O Tc O O O O Ti O O O O Ti Tc Ti O O Ti O O O O O O Ti O Ti O O", "tags": "000111011101001011000011101100111010001100010100101011000010011110001111122112112121112111222211122221122222211211121122211122222212112112111221111111111111111111111111111", "positions_angstrom": [[0.65, 7.372, 8.738], [7.923, 1.244, 8.967], [8.606, 9.774, 5.954], [0.115, 3.418, 12.444], [4.894, 9.797, 12.245], [7.406, 7.23, 10.06], [7.054, 9.508, 6.397], [6.488, 8.453, 10.652], [8.123, 2.884, 9.364], [5.42, 5.976, 11.817], [3.577, 5.791, 7.329], [6.026, 8.652, 12.222], [9.646, 9.429, 8.262], [1.666, 3.479, 5.402], [8.935, 7.705, 10.233], [0.365, 2.667, 7.5], [8.49, 9.653, 15.33], [0.595, 8.91, 10.766], [6.63, 6.561, 7.132], [2.725, 1.775, 7.024], [2.504, 6.864, 6.73], [7.392, 6.573, 8.577], [0.429, 3.715, 10.892], [1.516, 2.716, 10.262], [5.422, 3.324, 11.186], [6.426, 0.661, 8.705], [5.449, 0.419, 9.929], [8.585, 8.793, 13.975], [10.016, 9.482, 6.694], [9.395, 3.806, 5.63], [9.474, 3.437, 10.149], [6.809, 6.012, 10.946], [7.233, 9.092, 13.15], [0.58, 0.2, 6.511], [5.162, 1.933, 11.956], [1.262, 1.297, 7.514], [8.175, 3.65, 7.942], [7.003, 2.709, 5.703], [6.766, 3.215, 10.248], [4.059, 3.712, 10.354], [0.353, 3.848, 6.354], [1.536, 0.612, 8.942], [5.041, 6.431, 7.421], [3.054, 0.666, 11.034], [3.737, 4.37, 6.583], [0.505, 9.79, 12.145], [5.783, 1.675, 6.012], [3.136, 2.977, 6.018], [4.947, 2.919, 18.944], [4.432, 2.27, 5.285], [8.738, 0.181, 18.755], [7.929, 3.869, 6.356], [3.043, 5.027, 10.296], [1.652, 1.145, 10.442], [6.676, 9.743, 7.97], [6.801, 7.912, 6.227], [5.627, 1.62, 7.647], [6.175, 0.134, 5.571], [3.973, 6.132, 11.068], [0.434, 5.36, 6.97], [0.163, 8.031, 6.277], [10.192, 8.422, 9.492], [0.443, 0.771, 11.456], [5.543, 4.452, 12.368], [9.061, 2.216, 14.267], [0.928, 6.899, 7.183], [2.892, 5.455, 8.761], [7.207, 5.324, 6.245], [4.628, 0.564, 11.294], [10.417, 3.148, 13.998], [1.462, 5.014, 10.837], [0.844, 3.498, 18.585], [9.987, 1.812, 19.325], [1.273, -0.635, 22.568], [10.017, 7.47, 24.578], [4.745, 8.04, 19.135], [6.548, 7.003, 19.204], [3.02, 0.782, 23.052], [1.349, 6.223, 19.096], [10.117, 1.729, 17.138], [6.522, -0.588, 24.523], [3.06, 5.756, 20.908], [10.018, 6.03, 23.055], [4.513, 5.529, 18.804], [2.147, 8.761, 18.668], [8.239, 4.311, 20.505], [4.769, 7.145, 22.764], [4.91, 0.469, 19.034], [1.351, 9.673, 20.426], [2.086, 4.325, 16.062], [4.77, 8.618, 24.153], [8.281, 4.616, 22.569], [3.02, -0.588, 24.524], [8.266, 7.142, 22.767], [3.231, 1.648, 19.153], [3.117, 0.47, 20.89], [9.977, 0.501, 20.95], [6.516, 7.471, 24.581], [4.769, 1.896, 22.761], [6.521, 4.661, 24.524], [4.77, 3.368, 24.152], [1.217, 4.618, 20.392], [3.578, 1.909, 14.595], [10.022, 4.661, 24.528], [3.02, 4.663, 24.526], [3.02, 7.472, 24.579], [8.281, -0.635, 22.569], [1.272, 4.615, 22.569], [10.022, -0.59, 24.526], [9.816, 6.911, 18.854], [6.407, 3.186, 20.909], [8.27, 1.893, 22.766], [6.604, 8.502, 20.718], [2.99, 8.388, 20.882], [7.461, 1.267, 16.607], [1.269, 7.143, 22.768], [7.53, 3.948, 16.009], [1.836, 8.48, 16.616], [3.018, 6.032, 23.054], [6.517, 6.032, 23.055], [1.27, 8.618, 24.154], [3.267, 7.034, 17.052], [6.375, 5.727, 20.856], [0.792, -0.248, 15.81], [4.774, -0.631, 22.568], [10.022, 2.221, 24.576], [8.27, 8.616, 24.154], [6.518, 2.222, 24.577], [1.273, 1.893, 22.764], [1.272, 3.367, 24.153], [8.401, 9.526, 20.408], [3.022, 2.221, 24.578], [8.149, 8.145, 18.831], [4.673, 4.351, 20.468], [6.519, 0.783, 23.053], [2.608, 1.932, 17.174], [4.622, 4.393, 15.572], [8.273, 3.367, 24.153], [4.83, 9.546, 20.494], [6.659, 0.537, 20.858], [9.502, -0.284, 16.878], [10.021, 0.78, 23.052], [4.771, 4.618, 22.567], [2.873, 3.248, 20.38], [7.574, 2.412, 15.343], [10.199, 8.488, 20.328], [6.229, 2.243, 14.375], [-0.101, 8.56, 17.487], [3.193, 9.64, 15.574], [10.089, 6.283, 15.333], [1.105, 7.223, 15.263], [2.904, 4.295, 13.417], [9.734, 9.394, 13.005], [8.85, 7.245, 14.332], [6.416, 1.904, 19.573], [3.201, 3.584, 14.897], [2.179, 0.28, 14.744], [6.119, 6.716, 17.139], [8.056, 2.696, 19.135], [3.046, 7.212, 19.397], [9.798, 6.037, 17.041], [5.466, 7.238, 12.82], [1.288, 0.781, 19.154], [10.046, 3.279, 20.716], [9.956, 5.771, 20.825], [1.156, 2.352, 14.733], [1.102, 2.815, 16.93], [10.202, 4.518, 14.763], [4.631, 5.882, 16.991], [8.148, 5.61, 19.017], [1.762, 9.918, 13.181]]}, "run_times": ["melt and quench of 2 cells with the learned potential PET-MAD, 64 runs (171 atoms): 2,274 to 5,690 s each on 4 vCPUs (AMD EPYC, Intel Xeon).", "r²SCAN relaxation, 128 runs (171 atoms): 137 to 883 s each on 16 vCPUs (AMD EPYC, Intel Xeon).", "HSE06 single point, 3 runs (171 atoms): 1,009 to 1,162 s each on 16 vCPUs (AMD EPYC)."]}